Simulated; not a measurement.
{"formula": "SrScAs", "space_group": "I4/mmm", "property": "plasma frequency and Fermi velocity", "method": {"name": "r²SCAN+rVV10", "program": "The DFT code and BoltzTraP2 26.3.1", "known_error": "In our tests on 28 metals, its plasma frequencies missed the measured ones by 13% in the median and were mostly too high, most of all in the magnets Fe and FeSn, at 1.7 and 2.6 times the measured."}, "notes": ["BoltzTraP2 interpolated the bands from 335 irreducible k-points. The sums over the Fermi surface are at 300 K, without spin–orbit coupling. The plasma frequency is Drude's, unscreened. All electrons are taken to have one mean free path λ, which isn't calculated. Correlations that make electrons heavier are left out.", "These are the figures of the magnetic order that is given, and can change much with that order.", "The remaining notes are on the crystal's structure and ground state.", "r²SCAN+rVV10 can give a metal moments that are too large, or that the real one lacks, and can choose the wrong order."], "values": {"plasma_frequency_eV": 2.23, "rms_fermi_velocity_1e5_m_per_s": 3.11, "resistivity_times_mean_free_path_1e-16_ohm_m2": 33.5, "lowest_plasma_frequency_eV": 0.93, "highest_plasma_frequency_eV": 2.66, "resistivity_times_mean_free_path_along_best_axis_1e-16_ohm_m2": 24.1, "resistivity_times_mean_free_path_along_worst_axis_1e-16_ohm_m2": 155, "spin_polarisation_of_current_percent": 40}, "structure": {"cell": {"a": 4.414, "c": 15.978}, "sites": [["Sr", "4e", 0, 0, 0.1749], ["Sc", "4c", 0, 0.5, 0], ["As", "4e", 0, 0, 0.3803]], "relaxed_in": "r²SCAN+rVV10", "starting_structure": "a calculated one from the Alexandria database"}, "ground_state": {"method": "r²SCAN+rVV10", "program": "dft", "energy_above_hull_meV_per_atom": 40, "magnetic_order": "ferromagnetic"}, "notes_on_the_results": {"notes": ["The plasma frequency is 2.66 eV in the ab plane and 0.93 along c, with a root mean square of 2.23.", "The resistivity times λ is 24.1 × 10⁻¹⁶ Ω m² in the ab plane and 155 along c, with a harmonic mean of 33.5.", "The mean plasma frequency is 1.87 eV for the majority spin and 1.23 eV for the minority spin, which add in squares. In these sums the two spins have 0.40 and 0.11 states per eV and atom, with root-mean-square velocities of 2.93 and 3.69 × 10⁵ m/s. With one relaxation time, the current's spin polarisation is 40%, in favour of the majority spin."]}, "run_times": {"this_property": ["r²SCAN+rVV10 single point with band energies, 5 runs (6 atoms, 576 k-points, spin-polarised): from 9 s (bands at 60 k-points) to 19 s (bands at 320 k-points) on 16 vCPUs (AMD EPYC), summing to 72 s.", "BoltzTraP2, band interpolation and Boltzmann transport, 3 runs (6 atoms, 9 bands): from 5 s (60 irreducible k-points) to 7 s (335 irreducible k-points) on 4 vCPUs (AMD EPYC), summing to 18 s.", "Together these used 20 vCPU-minutes."]}}